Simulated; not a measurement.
{"formula": "AgIn4Ga5", "space_group": "C2", "property": "plasma frequency and Fermi velocity", "method": {"name": "r²SCAN", "program": "The DFT code and BoltzTraP2 26.3.1", "known_error": "In our tests on 28 metals, its plasma frequencies missed the measured ones by 13% in the median and were mostly too high, most of all in the magnets Fe and FeSn, at 1.7 and 2.6 times the measured."}, "notes": ["BoltzTraP2 interpolated the bands from 12529 irreducible k-points. The sums over the Fermi surface are at 300 K, without spin–orbit coupling. The plasma frequency is Drude's, unscreened. All electrons are taken to have one mean free path λ, which isn't calculated. Correlations that make electrons heavier are left out."], "structure": {"cell": {"a": 11.72, "b": 5.809, "c": 8.361, "beta": 130.9}, "sites": [["Ag", "2a", 0, 0, 0], ["In", "4c", 0.0581, 0.2285, 0.3571], ["In", "4c", 0.1961, 0.7195, 0.7781], ["Ga", "2a", 0, 0.4763, 0], ["Ga", "4c", 0.1049, 0.7289, 0.3533], ["Ga", "4c", 0.2489, 0.2206, 0.8125]], "relaxed_in": "r²SCAN", "starting_structure": "a calculated one from the Alexandria database"}, "values": {"plasma_frequency_eV": 6.32, "rms_fermi_velocity_1e5_m_per_s": 9.43, "resistivity_times_mean_free_path_1e-16_ohm_m2": 12.4, "lowest_plasma_frequency_eV": 5.73, "highest_plasma_frequency_eV": 7.02, "resistivity_times_mean_free_path_along_best_axis_1e-16_ohm_m2": 10.8, "resistivity_times_mean_free_path_along_worst_axis_1e-16_ohm_m2": 14.1}, "ground_state": {"method": "r²SCAN", "program": "dft", "energy_above_hull_meV_per_atom": 73, "magnetic_order": "none"}, "notes_on_the_results": {"notes": ["The plasma frequency is 7.02 eV along b, 6.15 at 16° from a and 5.73 at 16° from the normal to the ab plane, with a root mean square of 6.32. On their own k-mesh, these sums have 0.37 states per eV and atom at the Fermi level.", "The resistivity times λ is 10.8 × 10⁻¹⁶ Ω m² along b, 12.6 at 8° from [10−1] and 14.1 at 17° from [101], with a harmonic mean of 12.4.", "The remaining notes are on the crystal's structure and ground state.", "The crystal's relaxation began in space group P1 with 10 atoms in the primitive cell, and ended within 0.03 Å of the higher symmetry of space group C2."]}, "run_times": {"this_property": ["r²SCAN single point with band energies, 17 runs (10 atoms, 252 k-points): from 25 s (bands at 197 k-points) to 1.7 min (bands at 1,790 k-points) on 16 vCPUs (AMD EPYC), summing to 18 min.", "BoltzTraP2, band interpolation and Boltzmann transport, 3 runs (10 atoms, 8 bands): from 12 s (197 irreducible k-points) to 18 s (1,458 irreducible k-points) on 4 vCPUs (AMD EPYC), summing to 45 s.", "BoltzTraP2, band interpolation and Boltzmann transport, 2 runs (10 atoms, 8 bands): 48 s (4,371 irreducible k-points) and 5.8 min (12,529 irreducible k-points) on 32 vCPUs.", "Together these used 8.3 vCPU-hours."]}}